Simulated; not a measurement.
{"formula": "Ca2MnN2", "space_group": "C2/m", "property": "orbital make-up of the electronic states", "method": {"name": "r²SCAN, with Löwdin's projections of the states", "program": "our DFT code", "known_error": "In our tests on 61 crystals, our DFT code and VASP agreed within 0.05 eV on a centre and 1 point on a share nine times in ten, but another choice of orbitals often changes a share by 10 to 60% of itself, and typically moves a centre by 0.1 eV, or by 0.3 for an early metal's d and 0.7 for a metal's p."}, "notes": ["Our DFT code projects the states on free atoms' orbitals, made orthogonal by Löwdin's method, and our own script averages over energy, so counts and shares are approximate.", "A shell's centre is the mean energy of the middle 80% of its filled states, over all its element's atoms, and its marks are the means around their 10% and 90% points. Its count includes its share of the bonds, so a formally empty shell has one too.", "What a shell has below the lowest energy that is counted, as in the 2s bands of N, O and F, is left out, so its count can be short.", "Energies are from the valence-band top, and states are counted down to −12 eV. A shell may have gaps between its marks, so its centre is a mean and needn't be a level. Weight in a distant band can pull a mark far out, and the centre too.", "The shares of the highest filled and the lowest empty state are means over any states that are degenerate with them. Those within 0.3 eV can differ, since a flatter band nearby can outweigh that state.", "The rest of the states lies in shells that aren't named, such as most elements' outer s, or in no orbital, as between the atoms. Most metals' empty p shells aren't projected on, so their neighbours' counts and shares take in part of that weight.", "The empty d shell of Ca is projected on for the shares, and not for the counts.", "The d shell of Ca is wide enough to take in part of the neighbours' states, so its weight in the filled states can be too high.", "The remaining notes are on the crystal's structure and ground state.", "r²SCAN can choose the wrong magnetic order, or give one to a crystal that really has none."], "caution": "The crystal's structure or ground state is in some doubt; see the notes after the results.", "values": {"filled_shells": {"Mn 3d": {"electrons_per_atom": 5.5, "centre_eV": -2.29, "lower_mark_eV": -4.6, "upper_mark_eV": -0.5}, "N 2p": {"electrons_per_atom": 4.6, "centre_eV": -3.3, "lower_mark_eV": -4.7, "upper_mark_eV": -1.5}}, "shares_within_0.3_eV_of_the_valence_band_top_percent": {"Mn 3d": 59, "N 2p": 19, "Ca 3d": 13, "the rest": 9}, "shares_within_0.3_eV_of_the_conduction_band_bottom_percent": {"Mn 3d": 33, "Ca 3d": 32, "N 2p": 19, "the rest": 16}, "shares_of_the_highest_filled_state_percent": {"Mn 3d": 74, "Ca 3d": 13, "N 2p": 3, "the rest": 10}, "shares_of_the_lowest_empty_state_percent": {"Ca 3d": 40, "Mn 3d": 19, "N 2p": 12, "the rest": 29}}, "structure": {"cell": {"a": 10.866, "b": 4.992, "c": 6.555, "beta": 118.79}, "sites": [["Ca", "4i", 0.0263, 0, 0.2628], ["Ca", "4i", 0.3229, 0, 0.8875], ["Mn", "4i", 0.3697, 0, 0.3725], ["N", "4i", 0.1918, 0, 0.1323], ["N", "4i", 0.4871, 0, 0.7049]], "relaxed_in": "r²SCAN", "starting_structure": "a calculated one from the Materials Project"}, "ground_state": {"method": "r²SCAN", "program": "our DFT code", "energy_above_hull_meV_per_atom": 25, "magnetic_order": "antiferromagnetic"}, "notes_on_the_results": {"notes": ["The remaining notes are on the crystal's structure and ground state.", "Without a U, the gap in r²SCAN of a compound with moments on an open d shell can be several times too narrow."]}, "run_times": {"this_property": ["Our DFT code, r²SCAN single point with density of states, 2 runs (20 atoms, 90 k-points, 594-point k-mesh for the density of states, spin-polarised): 50 to 51 s each on 16 vCPUs (AMD EPYC).", "Of these, the runs added for the analysis of the shells (methods run: r²SCAN) used 14 vCPU-minutes.", "Of these, the runs added for the analysis of the band edges (methods run: r²SCAN) used 13 vCPU-minutes.", "A calculation may also rest on runs that weren't added for it."]}}